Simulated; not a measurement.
{"formula": "CaMn3(CO3)4", "space_group": "R32", "property": "electronic permittivity and Born charges", "method": {"name": "HSE06 perturbation theory, with the ions held, on the structure from r²SCAN+U (U = 1.7 eV on Mn), in its magnetic order and averaged over that order's domains", "program": "dft", "known_error": "In our tests of HSE06 on 15 magnetic insulators, beside four in which it gave no value or didn't finish, the electronic permittivity was typically 6% from the measured one, and no crystal's mean error was much over 10%, except in two compounds of Eu, whose values were 20 and 51% too high."}, "notes": ["The indices and the reflectance, at normal incidence, hold well below the gap and above the vibrations, and the polarisability is by Clausius and Mossotti's relation. A single permittivity is a mean over directions, and the single index and the reflectance follow from the mean electronic permittivity. The principal indices are listed lowest first, and the birefringence is their spread.", "Tensors have x along a and y in the plane of a and b, and a Born tensor is that of the atom at its site's listed position, with a row for each direction of the field. An element's sites are numbered in the structure's order.", "The structure's stability wasn't tested in HSE06.", "The remaining notes are on the crystal's structure and ground state.", "In our tests on oxides of divalent Mn or Ni, the gap in r²SCAN with a U was mostly too narrow, by up to 1.8 eV.", "r²SCAN+U can choose the wrong magnetic order, or give one to a crystal that really has none."], "values": {"electronic_permittivity": 2.88, "refractive_index": 1.7, "principal_refractive_indices": [1.565, 1.759, 1.759], "birefringence": 0.194, "reflectance_below_the_gap": 0.067, "electronic_polarisability_Å3_per_formula_unit": 20.3, "electronic_permittivity_tensor": [[3.09, 0, 0], [0, 3.09, 0], [0, 0, 2.45]], "born_charges_e": [{"site": "Ca", "mean": 2.45, "tensor": [[2.48, 0, 0], [0, 2.48, 0], [0, 0, 2.38]]}, {"site": "Mn", "mean": 2.52, "tensor": [[2.57, 0, 0], [0, 2.55, -0.02], [0, 0, 2.43]]}, {"site": "C1", "mean": 2.43, "tensor": [[3.49, 0, 0], [0, 3.49, 0], [0, 0, 0.31]]}, {"site": "C2", "mean": 2.38, "tensor": [[3.44, 0, 0], [0, 3.27, 0.12], [0, 0.29, 0.42]]}, {"site": "O1", "mean": -1.67, "tensor": [[-2.85, 0, 0], [0, -1.24, -0.19], [0, -0.2, -0.94]]}, {"site": "O2", "mean": -1.66, "tensor": [[-2.85, 0, 0], [0, -1.2, -0.28], [0, -0.22, -0.93]]}, {"site": "O3", "mean": -1.59, "tensor": [[-1.61, -0.69, -0.25], [-0.61, -2.23, -0.05], [-0.28, -0.1, -0.94]]}]}, "structure": {"cell": {"a": 9.734, "c": 8.09}, "sites": [["Ca", "3a", 0, 0, 0], ["Mn", "9d", 0.534, 0, 0], ["C", "3b", 0, 0, 0.5], ["C", "9e", 0.4629, 0, 0.5], ["O", "9e", 0.5949, 0, 0.5], ["O", "9e", 0.868, 0, 0.5], ["O", "18f", -0.0008, 0.2003, 0.8244]], "relaxed_in": "r²SCAN+U (U = 1.7 eV on Mn)", "starting_structure": "a calculated one from the Alexandria database"}, "ground_state": {"method": "r²SCAN+U", "program": "dft", "energy_above_hull_meV_per_atom": 15, "magnetic_order": "antiferromagnetic"}, "run_times": {"this_property": ["HSE06 single point (40 atoms, 6 k-points, spin-polarised): 29 s on 16 vCPUs (AMD EPYC).", "HSE06 DFPT permittivity and Born charges with their ground state (40 atoms, 6 k-points, further k-points of its own for the field's response, spin-polarised): 4.5 min on 32 vCPUs (Intel Xeon).", "Together these used 2.5 vCPU-hours."]}}